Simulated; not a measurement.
{"formula": "BaCaB2O5", "space_group": "P2_1/c", "property": "spin–orbit splittings at the band edges", "method": {"name": "r²SCAN with spin–orbit coupling", "program": "dft", "known_error": "In our tests on 11 semiconductors with no atom heavier than tellurium, r²SCAN's split-off energies were typically 5% under the measured ones (in Carrier and Wei, arXiv:cond-mat/0403409), while its gaps are usually too narrow, and its spin splittings have had only one test against measurement (Sakano et al., arXiv:1205.3005)."}, "notes": ["The bands, and so the gap, were made self-consistent with spin–orbit coupling, with no atom moved.", "The crystal has an inversion, which with time reversal keeps every level twofold, so no band's spins are split.", "The remaining notes are on the crystal's structure and ground state.", "The gap in r²SCAN is typically 20 to 30% too narrow, by our tests."], "structure": {"cell": {"a": 6.564, "b": 20.587, "c": 8.223, "beta": 117.02}, "sites": [["Ba", "4e", 0.0077, 0.2212, 0.2684], ["Ba", "4e", 0.4778, 0.0313, 0.2383], ["Ca", "4e", 0.011, 0.5853, 0.7682], ["Ca", "4e", 0.4954, 0.1635, 0.7484], ["B", "4e", 0.1346, 0.5585, 0.4253], ["B", "4e", 0.1453, 0.0652, 0.4075], ["B", "4e", 0.3472, 0.6911, 0.0847], ["B", "4e", 0.3715, 0.1877, 0.0827], ["O", "4e", 0.0481, 0.0908, 0.2228], ["O", "4e", 0.1614, 0.1072, 0.5393], ["O", "4e", 0.2171, 0.5851, 0.5943], ["O", "4e", 0.2191, 0.5031, 0.389], ["O", "4e", 0.2291, 0.0042, 0.4314], ["O", "4e", 0.273, 0.7471, 0.5762], ["O", "4e", 0.2813, 0.2438, 0.1077], ["O", "4e", 0.2913, 0.1548, 0.9225], ["O", "4e", 0.3225, 0.6546, 0.9403], ["O", "4e", 0.4412, 0.6599, 0.2614]], "relaxed_in": "r²SCAN", "starting_structure": "a calculated one from the Materials Project"}, "values": {"r²SCAN_gap_without_the_coupling_eV": 5.18, "r²SCAN_gap_with_the_coupling_eV": 5.18, "valence_top_at": "Γ", "conduction_bottom_at": "Γ", "valence_spin_splitting_meV": 0, "valence_spin_splitting_coefficient_α_eV_Å": 0, "conduction_spin_splitting_meV": 0, "conduction_spin_splitting_coefficient_α_eV_Å": 0}, "ground_state": {"method": "r²SCAN", "program": "dft", "energy_above_hull_meV_per_atom": 2, "magnetic_order": "none"}, "notes_on_the_results": {"notes": ["Without the coupling, neither edge is a threefold level that lies clear of the other bands, so no split-off energy is given."]}, "run_times": {"this_property": ["r²SCAN+SOC single point with band energies (72 atoms, 10 k-points, with a search for the band edges over many further k-points): 2.1 min on 16 vCPUs (AMD EPYC)."]}}